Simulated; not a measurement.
{"material": "amorphous Ba₀.₆Ti₀.₄O₁.₂N₀.₁₃ on GaN", "family": "amorphous insulators on GaN and silicon carbide", "design": {"channel": "GaN", "host": "Ba", "guest": "Ti", "share": 0.4, "nitrogen": 0.1}, "what": "one cell of amorphous Ba₀.₆Ti₀.₄O₁.₂N₀.₁₃", "formula": "Ba25Ti17N6O50", "method": "Quenched from the melt with the learned potential PET-MAD, which also gave the vibrations, and relaxed with its cell in r²SCAN (our DFT code). The gap with vibrations is from one snapshot, so its difference from the gap at rest is noisy. A gap is at Γ. It passes over one filled level for every 20 anions, and up to as many empty ones that are spread over fewer than ten atoms. The optical permittivity is from r²SCAN in VASP.", "check_against_measurements": {"summary": "Barriers for holes were compared with 18 photoemission values from three groups, mostly of simple oxides on GaN. A change of insulator within one group's values was 0.63 eV off, against 1.03 eV for predicting no change, but among the metal oxides alone it was hardly better than predicting no change. Barriers for electrons failed the same check (1.6 eV off, no better than no change), and oxynitrides, the interface's own dipole and the other properties are unchecked.", "properties": {"barrier for holes": {"bar": "missed, with an error in a change of 0.63 eV, where 0.5 was allowed and predicting no change gives 1.03", "least_change_taken_as_resolved": "0.65 eV"}}, "failed": {"barrier for electrons": "an error in a change of 1.63 eV, against a bar of 0.50 and 1.60 for predicting no change"}}, "known_limit": "Against 12 measured cases on GaN and SiC, ten of this method's conduction edges were within about 0.8 eV, as often high as low. MgO's was about 3 eV too low, and that of an oxide of Al and Ti 1.5 eV too high. So a change in the barrier for electrons between insulators was no better than predicting none.", "caveats": ["By our own rule, a cell is partly crystallised if its cations' strongest Bragg peak is over half a perfect crystal's. Glassy ones have 0.15 to 0.4 of it, and some lie between.", "The hybrid's gaps of these glasses can miss those of real films by about 2 eV either way. Silica's is 9.9 eV against a measured 8.9 (Afanas'ev and Stesmans, 2000), and MgO's barriers on GaN are 2.3 eV for holes and 0.1 for electrons, against a measured 1.2 and 2.8 (Supardan and colleagues, 2019)."], "quench_ps": 13.8, "partly_crystallised": false, "density_g_cm3": 4.236, "optical_permittivity_zz": 3.339, "gap_ev": {"r2scan": 2.837, "hse06": 3.535, "dielectric_dependent_pbe0": 4.604, "dielectric_dependent_pbe0_with_vibrations": 4.554}, "cations": {"Ba": {"anions_around": 5.72, "median_bond_angstrom": 2.743}, "Ti": {"anions_around": 4.059, "median_bond_angstrom": 1.831}}, "largest_force_left_ev_angstrom": 0.029, "structure_from_learned_potential": {"lattice_angstrom": [[12.636, 0.0, 0.0], [0.0, 12.636, 0.0], [0.0, 0.0, 12.636]], "sites_fractional": [["Ba", 0.6858, 0.3715, 0.77], ["Ba", 0.1664, 0.0324, 0.5448], ["Ba", 0.3686, 0.7902, 0.4405], ["Ti", 0.1609, 0.622, 0.8445], ["Ti", 0.9395, 0.7266, 0.8479], ["O", 0.251, 0.53, 0.9087], ["O", 0.1951, 0.617, 0.1672], ["Ba", 0.1205, 0.8092, 0.1499], ["O", 0.4328, 0.6517, 0.0788], ["O", 0.0212, 0.105, 0.0275], ["N", 0.0103, 0.5972, 0.8744], ["O", 0.1788, 0.775, 0.3459], ["O", 0.4711, 0.4092, 0.7451], ["Ba", 0.4444, 0.4483, 0.9738], ["O", 0.1701, 0.8124, 0.561], ["O", 0.1269, 0.3405, 0.3808], ["O", 0.4997, 0.9428, 0.918], ["O", 0.1902, 0.7626, 0.8681], ["Ti", 0.1982, 0.8187, 0.7145], ["O", 0.0162, 0.9211, 0.4428], ["Ti", 0.7842, 0.1052, 0.7418], ["O", 0.7395, 0.7574, 0.5404], ["Ba", 0.9414, 0.2705, 0.602], ["O", 0.1755, 0.2422, 0.1421], ["Ba", 0.1384, 0.4379, 0.0711], ["O", 0.5516, 0.2112, 0.8245], ["Ba", 0.8752, 0.9051, 0.5885], ["Ba", 0.171, 0.5579, 0.3672], ["O", 0.7153, 0.9855, 0.7019], ["O", 0.0006, 0.7946, 0.74], ["Ti", 0.3395, 0.5904, 0.1765], ["O", 0.0338, 0.3601, 0.8974], ["N", 0.1927, 0.9581, 0.7335], ["Ti", 0.438, 0.2722, 0.768], ["N", 0.9239, 0.786, 0.1998], ["Ti", 0.2232, 0.3092, 0.4852], ["Ba", 0.8788, 0.6092, 0.6087], ["Ti", 0.8409, 0.7831, 0.0841], ["O", 0.8006, 0.7041, 0.7983], ["O", 0.508, 0.6551, 0.5224], ["Ba", 0.5912, 0.7195, 0.1923], ["O", 0.2916, 0.4289, 0.5111], ["O", 0.5455, 0.155, 0.4694], ["Ti", 0.6303, 0.7045, 0.4615], ["Ba", 0.0301, 0.992, 0.862], ["Ba", 0.6884, 0.884, 0.881], ["Ba", 0.6201, 0.9661, 0.5149], ["Ba", 0.5883, 0.1093, 0.9942], ["O", 0.8968, 0.3343, 0.4093], ["O", 0.3101, 0.204, 0.4275], ["Ba", 0.3522, 0.2558, 0.222], ["O", 0.6715, 0.6082, 0.3635], ["O", 0.3346, 0.2792, 0.8629], ["O", 0.6781, 0.5555, 0.6727], ["O", 0.63, 0.5533, 0.8984], ["O", 0.9272, 0.821, 0.9581], ["Ti", 0.6089, 0.3239, 0.1614], ["Ba", 0.8971, 0.9803, 0.2813], ["Ti", 0.996, 0.3234, 0.3096], ["N", 0.7763, 0.6451, 0.0825], ["O", 0.9925, 0.4383, 0.2295], ["O", 0.002, 0.6717, 0.4515], ["O", 0.1201, 0.0131, 0.212], ["O", 0.6379, 0.4565, 0.1036], ["Ba", 0.4021, 0.5946, 0.6765], ["Ti", 0.6663, 0.6385, 0.7835], ["Ba", 0.4023, 0.7707, 0.9179], ["Ti", 0.4153, 0.1427, 0.5135], ["O", 0.9695, 0.1978, 0.2346], ["O", 0.5622, 0.7318, 0.7838], ["O", 0.7816, 0.0322, 0.4339], ["O", 0.5026, 0.2696, 0.0829], ["N", 0.8213, 0.4364, 0.9418], ["O", 0.3416, 0.7969, 0.7084], ["O", 0.5739, 0.8122, 0.384], ["O", 0.7578, 0.22, 0.6611], ["O", 0.7132, 0.2272, 0.1581], ["Ba", 0.7225, 0.2166, 0.3843], ["Ba", 0.4902, 0.4819, 0.4082], ["Ba", 0.8724, 0.2444, 0.0234], ["Ti", 0.0823, 0.793, 0.4464], ["O", 0.3376, 0.4438, 0.1525], ["O", 0.1893, 0.5984, 0.7095], ["O", 0.3886, 0.0038, 0.5262], ["O", 0.3924, 0.1924, 0.6483], ["N", 0.3795, 0.6184, 0.3107], ["O", 0.9064, 0.4349, 0.7182], ["Ba", 0.3973, 0.9965, 0.75], ["Ba", 0.8669, 0.6001, 0.28], ["O", 0.7734, 0.1165, 0.8857], ["Ba", 0.1908, 0.3721, 0.7643], ["Ti", 0.94, 0.4602, 0.858], ["Ti", 0.083, 0.134, 0.1519], ["Ti", 0.7275, 0.5281, 0.0107], ["O", 0.9232, 0.0791, 0.7057], ["O", 0.1496, 0.2539, 0.593], ["O", 0.56, 0.3287, 0.2935], ["O", 0.7313, 0.8771, 0.0916]]}, "structure_after_r2scan": {"lattice_angstrom": [[12.425, -0.572, 0.159], [-0.572, 12.5, -0.399], [0.159, -0.399, 12.991]], "sites_fractional": [["Ba", 0.6747, 0.3455, 0.7642], ["Ba", 0.1788, 0.0415, 0.5767], ["Ba", 0.3846, 0.8023, 0.4595], ["Ti", 0.1599, 0.611, 0.8372], ["Ti", 0.9456, 0.7199, 0.8486], ["O", 0.2453, 0.5337, 0.9095], ["O", 0.1985, 0.64, 0.1626], ["Ba", 0.1428, 0.8338, 0.1732], ["O", 0.4426, 0.6578, 0.0716], ["O", 0.9964, 0.0893, 0.043], ["N", 0.0041, 0.5887, 0.8681], ["O", 0.1872, 0.7958, 0.358], ["O", 0.4614, 0.3993, 0.7604], ["Ba", 0.4315, 0.45, 0.9723], ["O", 0.1691, 0.8191, 0.5716], ["O", 0.1309, 0.34, 0.369], ["O", 0.5057, 0.9297, 0.9115], ["O", 0.2023, 0.7542, 0.8574], ["Ti", 0.2078, 0.8181, 0.7169], ["O", 0.0125, 0.9198, 0.4662], ["Ti", 0.7957, 0.0782, 0.7582], ["O", 0.7689, 0.7103, 0.53], ["Ba", 0.9205, 0.2262, 0.5712], ["O", 0.1473, 0.2643, 0.125], ["Ba", 0.1244, 0.4563, 0.0671], ["O", 0.5166, 0.1886, 0.8145], ["Ba", 0.8844, 0.8566, 0.6251], ["Ba", 0.1743, 0.5699, 0.356], ["O", 0.7249, 0.9525, 0.7117], ["O", 0.0232, 0.7926, 0.753], ["Ti", 0.3423, 0.6113, 0.1715], ["O", 0.0178, 0.3533, 0.9006], ["N", 0.2236, 0.9591, 0.7465], ["Ti", 0.4095, 0.2616, 0.7697], ["N", 0.9388, 0.7974, 0.2037], ["Ti", 0.2219, 0.3161, 0.4753], ["Ba", 0.8752, 0.5503, 0.5818], ["Ti", 0.8579, 0.7865, 0.088], ["O", 0.8078, 0.7056, 0.7906], ["O", 0.5158, 0.6522, 0.5141], ["Ba", 0.6, 0.7333, 0.1959], ["O", 0.294, 0.4434, 0.5009], ["O", 0.5602, 0.1993, 0.4895], ["Ti", 0.6444, 0.7082, 0.4593], ["Ba", 0.0546, 0.9923, 0.8746], ["Ba", 0.6959, 0.8718, 0.9022], ["Ba", 0.6491, 0.0196, 0.5314], ["Ba", 0.5653, 0.1125, 0.9824], ["O", 0.8947, 0.3658, 0.4186], ["O", 0.3183, 0.2175, 0.4253], ["Ba", 0.3202, 0.2595, 0.216], ["O", 0.6631, 0.6208, 0.3434], ["O", 0.3017, 0.2696, 0.8599], ["O", 0.6812, 0.5264, 0.6754], ["O", 0.636, 0.5497, 0.8986], ["O", 0.9384, 0.8188, 0.9592], ["Ti", 0.5862, 0.3291, 0.148], ["Ba", 0.9113, 0.9836, 0.3107], ["Ti", 0.992, 0.3418, 0.3161], ["N", 0.7909, 0.6428, 0.0799], ["O", 0.0017, 0.4574, 0.2436], ["O", 0.0096, 0.6663, 0.4507], ["O", 0.1227, 0.0533, 0.2231], ["O", 0.6208, 0.4653, 0.1006], ["Ba", 0.4066, 0.5764, 0.6633], ["Ti", 0.6714, 0.6221, 0.78], ["Ba", 0.4029, 0.7512, 0.9093], ["Ti", 0.4218, 0.1624, 0.5098], ["O", 0.9461, 0.2142, 0.2403], ["O", 0.5634, 0.7041, 0.779], ["O", 0.8037, 0.0999, 0.4381], ["O", 0.4729, 0.2718, 0.0737], ["N", 0.8061, 0.4208, 0.9385], ["O", 0.3489, 0.7874, 0.69], ["O", 0.6128, 0.8369, 0.4162], ["O", 0.7514, 0.1751, 0.6768], ["O", 0.6889, 0.2359, 0.1368], ["Ba", 0.716, 0.2404, 0.3468], ["Ba", 0.4753, 0.4985, 0.3707], ["Ba", 0.8647, 0.2381, 0.0216], ["Ti", 0.086, 0.7986, 0.457], ["O", 0.3282, 0.4606, 0.1682], ["O", 0.1881, 0.5653, 0.709], ["O", 0.4081, 0.0188, 0.5113], ["O", 0.3653, 0.195, 0.6404], ["N", 0.3906, 0.6581, 0.2976], ["O", 0.8982, 0.4037, 0.7179], ["Ba", 0.4364, 0.9814, 0.7359], ["Ba", 0.8688, 0.6158, 0.2829], ["O", 0.762, 0.0952, 0.8959], ["Ba", 0.1669, 0.3574, 0.7598], ["Ti", 0.9284, 0.4439, 0.8536], ["Ti", 0.0598, 0.1497, 0.156], ["Ti", 0.7247, 0.5241, 0.0084], ["O", 0.9384, 0.0627, 0.7244], ["O", 0.1381, 0.2574, 0.5758], ["O", 0.5407, 0.3271, 0.2788], ["O", 0.7436, 0.8686, 0.1011]]}, "run_times": ["r²SCAN and HSE06 on the channel's crystal in our DFT code (4 atoms): 11 s on 16 vCPUs (Intel Xeon).", "melt, quench and vibrations of the glass with PET-MAD, 6 runs (98 atoms): 744 to 1,005 s each on 4 vCPUs (Intel Xeon).", "r²SCAN relaxation of the glass in our DFT code, 6 runs (98 atoms): 299 to 1,301 s each on 16 vCPUs (AMD EPYC, Intel Xeon).", "levels of the glass in our DFT code, once with HSE06 and twice with dielectric-dependent PBE0, 6 runs (98 atoms): 352 to 414 s each on 16 vCPUs (AMD EPYC).", "melt and quench of the insulator on the channel with PET-MAD, 10 runs (277 atoms): 538 to 1,816 s each on 16 vCPUs (AMD EPYC, Intel Xeon).", "r²SCAN relaxation of the stack in our DFT code, 10 runs (367 atoms): 672 to 2,663 s each on 16 vCPUs (AMD EPYC, Intel Xeon)."]}